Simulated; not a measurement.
{"formula": "SiSe2", "space_group": "Ibam", "property": "the gap's shift by zero-point motion and by warming, and its slope", "method": {"name": "the gap with temperature, starting from the crystal as relaxed in r²SCAN+rVV10", "program": "VASP 6.6.1; our DFT code; the learned potential PET-OMAD; the learned potential PET-MAD", "settings": {"functional": "r2SCAN"}, "run_in": "r²SCAN", "in_general": "Second-order perturbation theory (Allen, Heine and Cardona, non-adiabatic) shifts the ground state's band edges by PBEsol's or r²SCAN's harmonic phonons, corrected for long polar waves. Thermal expansion comes from a learned potential, which relaxes the crystal itself, and its effect from the ground state's method. Anharmonicity, spin–orbit coupling and excitons are omitted. PBE's zero-point shifts mostly lie within 25% of measured ones (Miglio and others, 2020), and slopes are usually too gentle. A run that names no functional takes r²SCAN where the tool allows that for the crystal, and otherwise PBEsol. In our tests on 15 crystals, r²SCAN's zero-point shifts were 40% over measured ones at the median. PBEsol's shifts are ABINIT's or Quantum ESPRESSO 7.5's, with our own pseudopotentials. r²SCAN's are VASP's, from displaced supercells. Our scripts join the sums and work out α, the expansion, supercells' force constants and, outside ABINIT, the longest waves."}, "caution": "Some of these results are doubtful; see the notes after them.", "values": {"zero-point_shift_of_the_gap_with_r²SCAN's_phonons_in_meV": null, "shift_of_the_gap_at_300_K_from_the_static_crystal's_with_r²SCAN's_phonons_in_meV": null, "change_of_the_gap_with_temperature_near_300_K_with_r²SCAN's_phonons_in_meV/K": null, "change_of_the_gap_with_temperature_near_300_K_at_a_fixed_lattice_with_r²SCAN's_phonons_in_meV/K": null, "zero-point_shift_of_the_gap_at_a_fixed_lattice_with_r²SCAN's_phonons_in_meV": null, "shift_of_the_gap_at_300_K_at_a_fixed_lattice_with_r²SCAN's_phonons_in_meV": null, "band_gap_at_300_K_with_r²SCAN's_phonons_in_eV": null, "Fröhlich_coupling_α_of_the_more_strongly_coupled_carrier_with_r²SCAN's_phonons": null}, "structure": {"cell": {"a": 5.999, "b": 9.57, "c": 5.849}, "sites": [["Si", "4a", 0, 0, 0.25], ["Se", "8j", 0.2146, 0.1244, 0]], "relaxed_in": "r²SCAN+rVV10", "starting_structure": "a measured one from the Crystallography Open Database"}, "notes_on_the_results": {"notes": ["The gap with temperature, by the non-adiabatic theory of Allen, Heine and Cardona in VASP, with r²SCAN's electrons and harmonic phonons in the ground state's own cell: not settled. In r²SCAN a phonon branch is imaginary or nearly so between the wave vectors that were calculated. Either the crystal is close to a distortion or the interpolation fails, and harmonic averages can't be trusted. What was calculated follows, but may be far off, and counts as no value. Between the ground state's band edges this calculation has a gap of 2.06 eV.", "At a fixed lattice, zero-point motion moves the valence edge (at a point near k = (0.6, 0, 0)) by +51 meV and the conduction edge (at the zone-boundary point k = (0, 1, 0)) by −55, and so the gap by −105. At 300 K these are +89, −121 and −210 meV.", "For comparison, the long-range field of polar phonons alone would bind a hole by 36 meV (α = 0.68, with ⟨√m⟩² = 1.4 electron masses), and an electron by 28 meV (α = 0.52, with ⟨√m⟩² = 0.72 electron masses). That is Fröhlich's αħω, with ε∞ = 4.8, ε₀ = 6.0 and a mean polar phonon of 53 meV. The Born charges and ε∞ are by perturbation theory in our DFT code, with r²SCAN.", "The phonons' mean energy is 27 meV. The atoms' root mean square displacements along one axis at 0 and 300 K are, in pm: Si 5.4 and 16.1; Se 5.3 and 17.9.", "The crystal distorts, or has imaginary modes at rest or under a slight strain, in the learned potential PET-OMAD, which relaxes the structure in place of DFT. The thermal expansion is left out, since in the learned potential PET-MAD, which relaxes the structure in place of DFT, a deformation that keeps the crystal's symmetry lowers its energy, or costs next to nothing, at rest or under a slight strain.", "Without the expansion there are no totals. At a fixed lattice, the gap changes by −0.496 meV/K near 300 K. None of these shifts is settled.", "The phonons were calculated in one supercell, of 162 atoms and with one wave vector for its electrons, and interpolated to a mesh of 20×20×20, with a correction for longer polar waves. Halving that mesh moves the shifts at 0 and 300 K by 0 and 4 meV, and the slope by 0.01 meV/K. Some phonons come out imaginary or next to zero from the interpolation, and the imaginary ones are left out.", "In a first supercell, of 96 atoms, a phonon branch came out imaginary or nearly so between the calculated wave vectors, so the run was repeated in one of 162 atoms, whose result this is. The first supercell's shifts at a fixed lattice, at 0 and 300 K, were −104 and +9 meV, with a slope of +0.233 meV/K."]}, "run_times": {"this_calculation": ["Our DFT code, r²SCAN single point (6 atoms, 5×5×5 k-mesh): 8 s on 4 vCPUs (Intel Xeon).", "Our DFT code, r²SCAN DFPT permittivity and Born charges with their ground state (6 atoms, 5×5×5 k-mesh, 5×5×5 k-mesh for the density and further k-points of its own for the field's response): 10 s on 16 vCPUs (AMD EPYC).", "The learned potential PET-OMAD, relaxation (6 atoms): 10 s on 4 vCPUs (AMD EPYC).", "The learned potential PET-MAD, relaxation and elastic constants (6 atoms): 14 s on 4 vCPUs (AMD EPYC)."]}}